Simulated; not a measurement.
{"formula": "ZrMo2O8", "space_group": "P-3m1", "property": "spin–orbit splittings at the band edges", "method": {"name": "r²SCAN with spin–orbit coupling", "program": "dft", "known_error": "In our tests on 11 semiconductors with no atom heavier than tellurium, r²SCAN's split-off energies were typically 5% under the measured ones (in Carrier and Wei, arXiv:cond-mat/0403409), while its gaps are usually too narrow, and its spin splittings have had only one test against measurement (Sakano et al., arXiv:1205.3005)."}, "notes": ["The bands, and so the gap, were made self-consistent with spin–orbit coupling, with no atom moved.", "The crystal has an inversion, which with time reversal keeps every level twofold, so no band's spins are split.", "Coordinates of k are in the reciprocal axes of the conventional cell.", "The remaining notes are on the crystal's structure and ground state.", "A real form can lie above another if it is made at high pressure or temperature. DFT can also misrank two forms, as r²SCAN puts rutile above anatase, and hcp Co above bcc.", "In a wide-gap oxide of Ti, V, Nb, Ta, Mo or W, the gap in r²SCAN is typically 0 to 15% below the measured edge of absorption, by our tests."], "caution": "The crystal's structure or ground state is in some doubt; see the notes after the results.", "structure": {"cell": {"a": 5.878, "c": 6.153}, "sites": [["Zr", "1a", 0, 0, 0], ["Mo", "2d", "1/3", "2/3", 0.2897], ["O", "2d", "1/3", "2/3", 0.5659], ["O", "6i", 0.1678, 0.8322, 0.1929]], "relaxed_in": "r²SCAN", "starting_structure": "a calculated one from the Open Quantum Materials Database"}, "values": {"r²SCAN_gap_without_the_coupling_eV": 3.62, "r²SCAN_gap_with_the_coupling_eV": 3.58, "valence_top_at": "near k = (0, 0.4, 0.1)", "conduction_bottom_at": "Γ", "valence_spin_splitting_meV": 0, "valence_spin_splitting_coefficient_α_eV_Å": 0, "conduction_spin_splitting_meV": 0, "conduction_spin_splitting_coefficient_α_eV_Å": 0}, "ground_state": {"method": "r²SCAN", "program": "dft", "energy_above_hull_meV_per_atom": 6, "magnetic_order": "none"}, "notes_on_the_results": {"notes": ["Without the coupling, neither edge is a threefold level that lies clear of the other bands, so no split-off energy is given.", "The remaining notes are on the crystal's structure and ground state.", "The crystal's relaxation began in space group C2/m with 11 atoms in the primitive cell, and ended within 0.03 Å of the higher symmetry of space group P-3m1.", "The crystal lies 6 meV per atom above another structure of this formula, a measured one (COD 1540280) in space group C2/c."]}, "run_times": {"this_property": ["r²SCAN+SOC single point with band energies (11 atoms, 50 k-points, with a search for the band edges over many further k-points): 11 s on 16 vCPUs (AMD EPYC)."]}}